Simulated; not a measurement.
{"formula": "InSbTe3", "space_group": "R3m", "property": "infrared spectrum", "method": {"name": "r²SCAN+rVV10, from the harmonic vibrations at Γ and the Born charges, with the response to a field in r²SCAN", "program": "dft", "known_error": "In our tests of r²SCAN on 200 measured infrared and Raman lines of 41 crystals, half of the frequencies were within 1.6% and nine in ten within 7%, soft ones worst, but no intensity was compared with a measurement."}, "notes": ["By symmetry, the optical modes are 4A1 + 4E, seen in both Raman and infrared spectra.", "Only a few kinds of bond are examined in naming a mode's motion, so it may also stretch others.", "The lines are at their harmonic, transverse frequencies. Stability away from Γ wasn't calculated. Intensities are areas, averaged over directions and for a mole of the formula as it's written. A relative one has the largest as 100. Brackets give the direction of the field that is absorbed. Only the main shares of the kinetic energy are given.", "The remaining notes are on the crystal's structure and ground state.", "Without spin–orbit coupling, a narrow gap in r²SCAN+rVV10 of a compound of Sb, Te, Hg or Tl can be too wide as well as too narrow.", "With spin–orbit coupling a gap in r²SCAN+rVV10 is usually too narrow, so it needn't be nearer the real one than the gap without."], "caution": "Some of these results are doubtful; see the notes after them.", "structure": {"cell": {"a": 4.277, "c": 30.417}, "sites": [["In", "3a", 0, 0, 0], ["Sb", "3a", 0, 0, 0.205], ["Te", "3a", 0, 0, 0.3826], ["Te", "3a", 0, 0, 0.604], ["Te", "3a", 0, 0, 0.8165]], "relaxed_in": "r²SCAN+rVV10", "starting_structure": "a calculated one, made by putting other elements into a structure from the Materials Project or the Crystallography Open Database and relaxing it with the learned potential PET-OMat"}, "values": {"infrared_active_lines": 8, "strongest_line_cm-1": null}, "ground_state": {"method": "r²SCAN+rVV10", "program": "dft", "energy_above_hull_meV_per_atom": 15, "magnetic_order": "none"}, "notes_on_the_results": {"notes": ["In r²SCAN+rVV10 the gap is only 0.11 eV, under the 0.3 eV that we ask of an infrared spectrum. So the spectrum's numbers are only as calculated, and none but the number of lines counts as a value.", "The Born charges, as means over directions and each element's atoms, are 5.03 for In, 5.29 for Sb and −3.44 for Te. A line's dipole needn't follow from the mean Born charges, since their principal values run from 3.82 to 5.64 for In, from 1.72 to 7.08 for Sb and from −5.56 to −0.04 for Te.", "Spin–orbit coupling closes the gap in r²SCAN+rVV10, so these values, which leave it out, may be far off."]}, "run_times": {"this_property": ["r²SCAN+rVV10 finite-difference Γ-point phonons with their ground state (5 atoms, 338 k-points): 35 s on 16 vCPUs (AMD EPYC).", "r²SCAN DFPT permittivity and Born charges with their ground state (5 atoms, 338 k-points, 968-point k-mesh for the density and further k-points of its own for the field's response): 3.9 min on 4 vCPUs (Intel Xeon 6975P-C).", "Together these used 25 vCPU-minutes."]}}